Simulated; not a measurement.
{"material": "A free film of tetragonal (P4₂/nmc) ZrO2 with (001) faces, 2 layers of cations thick, at its crystal's own lattice, with 2 × (H2O taken up) on each face of the cell", "series": ["A free film of tetragonal (P4₂/nmc) ZrO2 with (001) faces, 2 layers of cations thick, at its crystal's own lattice, with both faces ended alike. What changes is the ending.", "A free film of tetragonal (P4₂/nmc) ZrO2 with (001) faces, at its crystal's own lattice, with 2 × (H2O taken up) on each face of the cell. What changes is the thickness.", "A free film of a compound in the phase tetragonal (P4₂/nmc) with (001) faces, 2 layers of cations thick, at its crystal's own lattice, with 2 × (H2O taken up) on each face of the cell. What changes is the compound.", "A free film of ZrO2 with faces that come from the fluorite cube's {100}, 2 layers of cations thick, at its crystal's own lattice, with 2 × (H2O taken up) on each face of the cell. What changes is the phase and its face."], "method": "Plane-wave PAW DFT in VASP 6.6.1, with static nuclei and a 600 eV cutoff, on a neutral periodic film of Zr4O12H8 with 14 Å of vacuum and a dipole correction. It was cut from the crystal's r²SCAN+rVV10 structure (indexed on a cell of 3.595, 3.595 and 5.204 Å at 90.0°, 90.0° and 90.0°), with a face of 5.084 × 5.084 Å at 90.0°. Energies are on a 2×2 k-mesh that is shifted off Γ. Levels are on a 2×2 one with Γ, which can miss a band's edge, and so are HSE06's energies, as differences from r²SCAN+rVV10's. One-shot HSE06 is HSE06's energy and levels on r²SCAN+rVV10's orbitals, without self-consistency. There is no vibrational energy, substrate or electrode. The learned potential PET-MAD, with an electrostatic term of ours, relaxed 543 arrangements of a face on 1 cut of the crystal, with the inside held, and then 74 whole films. It also relaxed 21 starts made from the forms that like films take at another thickness or strain, in a smaller cell or in a like compound. This film comes from such a start. With steps from PET-MAD, r²SCAN+rVV10 relaxed 9 structures, and this is the lowest that keeps the phase. The others ended +0.04, +0.05, -0.10, +0.23, +0.41, -0.46, -0.49 and -0.57 eV from it. One that only DFT keeps may have little or no barrier against leaving its phase. No larger cell was searched, and no other phase unless this film or a like one fell into it. Every atom was free, with no symmetry. The other functionals' values are single points on that structure and on its crystal's. By our own marks, a film keeps its phase if at most a twentieth of its middle layers' bonds break, as few are new, and as vectors they lie within 0.3 Å of the crystal's on average, and keep 40% of the differences between their lengths. A bond that moves by over 1.2 Å counts as broken.", "known_errors": ["r²SCAN+rVV10's adsorption energies of water, with no vibrations, against 10 heats measured on oxides' powders: 39% off on average (our mark is 25%), and 10 are too large in size; the changes between them are 59% off (mark 50%), and 26 of 33 go the right way. This missed our marks.", "r²SCAN+rVV10's adsorption energies of water and ammonia, with no vibrations, against 6 from thermal desorption off single faces of TiO2 and MgO: 24% off on average (our mark is 25%), and 5 are too large in size; the changes between them are 40% off (mark 50%), and 6 of 6 go the right way. This met our marks.", "r²SCAN+rVV10's surface energies with water, against 7 measured on powders: 62% off on average (our mark is 25%), and 0 are too large in size; the changes between them are 92% off (mark 50%), and 13 of 17 go the right way. This missed our marks.", "The crystals' ionisation energies in HSE06, one-shot or self-consistent, against 9 from photoemission on oxides and GaN: 7% off on average (our mark is 10%), and 3 are too large in size; the changes between them are 71% off (mark 50%), and 24 of 27 go the right way. This missed our marks.", "A search with twice the effort, from another seed, found a lower form, by over 0.02 J/m², in 3 of 34 films with an ending or moved ions that keep their phase. The largest gain was 0.09 J/m², or 8% of their mean surface energy.", "The records give the forms so found, but a film with no such start may have missed as much.", "With hydrogen on the faces, the levels depend on which of several nearly tied arrangements is lowest. In 33 of our first 94 watered films with several forms, those within 0.1 eV of each other differed by over 0.5 eV in the vacuum's step, and by up to 1.9 eV, or 30% of an ionisation energy.", "In PBEsol, Quantum ESPRESSO's energies for each area differ from VASP's by 1.1% on average, in 82 of our bare films.", "On average over the 319 of our bare ZrO2 films that had both, one-shot HSE06 differs from self-consistent HSE06 by 0.2% in the energy for each area, +0.05 eV (+0.6%) in the ionisation energy and +0.12 eV (+2.4%) in the gap."], "doubts": ["Some of these results are doubtful; see the notes after them."], "thickness_at_the_crystal's_density_nm": 0.52, "r²SCAN+rVV10_phase": "Of the 16 bonds that its middle has as cut, it has broken 0, and it has made 0 new. As vectors they lie 0.25 Å from the crystal's, and have 48% of the differences between their lengths. The coordination there is 7.2. So it keeps its phase. It is only metastable, as another film that was found lies 0.57 eV a cell (142 meV per cation) lower in r²SCAN+rVV10, at the same lattice. Of the 16 bonds that that one's middle has as cut, it has broken 0, and it has made 0 new. As vectors they lie 0.35 Å from the crystal's, and have 0% of the differences between their lengths. The coordination there is 7.4. So it has left its phase, as it was cut.", "energies": {"about": "The film's energy over that of its crystal and the gases, for the area of its two faces, so it's their mean. The cell takes up 4 H2O, as free molecules at 0 K.", "surface_energy_J_per_m2": {"r²SCAN+rVV10": -0.013, "r²SCAN": -0.026, "PBEsol": -0.118, "LDA": -0.491, "one-shot HSE06": 0.122, "HSE06": 0.116}, "the_compound's_usual_phase": "monoclinic (P2₁/c)", "the_film's_energy_over_that_phase's_crystal_and_the_gases_meV_per_cation": {"r²SCAN+rVV10": 50.1, "r²SCAN": 59.0, "PBEsol": -16.7, "LDA": -340.9, "one-shot HSE06": 195.1, "HSE06": 188.6}, "its_own_crystal's_part_of_that_meV_per_cation": {"r²SCAN+rVV10": 60.9, "r²SCAN": 79.8, "PBEsol": 78.7, "LDA": 54.7, "one-shot HSE06": 96.6, "HSE06": 95.3}, "coverage": "7.74 × (H2O taken up) per nm²", "energy_of_the_change_from_the_bare_film_eV": {"for": "each (H2O taken up)", "r²SCAN+rVV10": -1.242, "r²SCAN": -1.061, "PBEsol": -1.102, "LDA": -1.633, "one-shot HSE06": -0.838, "HSE06": -0.846, "methods_agree_on_the_sign": "yes"}}, "r²SCAN+rVV10_stress": {"about": "The film's stress beyond its crystal's, as the mean of its two faces. It's positive where a face would shrink, and x is along the cell's first axis.", "surface_stress_N_per_m": {"xx": -0.72, "yy": -2.06, "xy": -0.94}}, "levels_eV": {"the_top's_vacuum_over_the_bottom's": {"r²SCAN+rVV10": -0.62, "r²SCAN": -0.62, "PBEsol": -0.59, "LDA": -0.58, "HSE06": -0.65}, "about_the_edges": "Against the vacuum beside each face. The film's own edges are its last filled and first empty levels, wherever in the film they lie. The crystal's edges are those of the bulk, placed by the mean potential at the middle layers' cations, so they leave out surface states and confinement.", "the_film's_own_edges": {"r²SCAN+rVV10": {"top": {"ionisation_energy": 5.23, "electron_affinity": 0.95}, "bottom": {"ionisation_energy": 5.85, "electron_affinity": 1.57}, "gap": 4.27}, "one-shot HSE06": {"top": {"ionisation_energy": 6.0, "electron_affinity": 0.58}, "bottom": {"ionisation_energy": 6.62, "electron_affinity": 1.2}, "gap": 5.42}, "HSE06": {"top": {"ionisation_energy": 5.94, "electron_affinity": 0.72}, "bottom": {"ionisation_energy": 6.59, "electron_affinity": 1.37}, "gap": 5.22}}, "the_crystal's_edges": {"r²SCAN+rVV10": {"top": {"ionisation_energy": 5.51, "electron_affinity": 0.93}, "bottom": {"ionisation_energy": 6.13, "electron_affinity": 1.55}, "gap": 4.58}, "one-shot HSE06": {"top": {"ionisation_energy": 6.23, "electron_affinity": 0.43}, "bottom": {"ionisation_energy": 6.85, "electron_affinity": 1.05}, "gap": 5.8}, "HSE06": {"top": {"ionisation_energy": 6.2, "electron_affinity": 0.49}, "bottom": {"ionisation_energy": 6.85, "electron_affinity": 1.14}, "gap": 5.71}}, "change_in_the_crystal's_ionisation_energy_from_the_bare_film_as_the_faces'_mean": {"r²SCAN+rVV10": -1.64, "one-shot HSE06": -1.66, "HSE06": -1.66, "methods_agree_on_the_sign": "yes"}}, "r²SCAN+rVV10_structure": {"about": "Coordinations are Hoppe's effective ones, with their weighted bond lengths. An anion's charge is Bader's, with its hydrogens'. A face's anions are those down to 1.2 Å under its outer layer of cations.", "space_group_within_0.05_A": "P1", "its_cut_leaves_two_like_faces": true, "the_crystal": {"coordination": 6.7, "bond_A": 2.156, "bader_charge_e": 2.69, "anions": ["8 O on 4 cations at 2.23 Å, -1.34 e"]}, "layers_of_cations_from_the_top": {"coordination": [6.9, 7.4], "bond_A": [2.17, 2.185], "bader_charge_e": [2.68, 2.71]}, "spacings_between_them_A": [2.553], "their_changes_from_the_crystal's_percent": [-1.9], "each_face's_anions_and_any_foreign_ones_inside": {"top": ["1 O on 2 cations at 2.06 Å, -1.29 e", "2 O on 4 cations at 2.21 Å, -1.34 e", "2 OH on 2 cations at 2.25 Å, -0.70 e", "1 OH2 on 2 cations at 2.40 Å, -0.00 e"], "bottom": ["2 O on 4 cations at 2.22 Å, -1.33 e", "4 OH on 2 cations at 2.22 Å, -0.69 e"]}, "cell_A": [[5.084, 0.0, 0.0], [0.0, 5.084, 0.0], [0.0, 0.0, 20.9]], "fractional_positions": {"H": "0.7400 0.7176 0.6660; 0.2525 0.2491 0.6596; 0.9653 0.5137 0.6347; 0.5357 0.0258 0.6112; 0.5477 0.5381 0.3762; 0.9452 0.0299 0.3671; 0.2698 0.2425 0.3429; 0.2580 0.7585 0.3340", "O": "0.8166 0.6543 0.6268; 0.1707 0.3276 0.6227; 0.6764 0.1646 0.6108; 0.3137 0.8180 0.6069; 0.7494 0.7863 0.5057; 0.2439 0.2213 0.5019; 0.7347 0.2964 0.4933; 0.2536 0.7152 0.4891; 0.6809 0.6769 0.3848; 0.3193 0.3295 0.3820; 0.8198 0.1677 0.3810; 0.1903 0.8354 0.3726", "Zr": "0.0141 0.9957 0.5610; 0.4824 0.5027 0.5567; 0.5107 0.0016 0.4390; 0.9890 0.4987 0.4345"}}, "notes_on_the_results": {"doubts": ["Any faces with which it leaves its phase are passed over, so its faces needn't be those that it has at other thicknesses.", "No barrier towards the lower film was calculated, so this one may only rest on a shoulder on the way there."]}, "run_times": ["a crystal's r²SCAN+rVV10 relaxation in VASP, with steps from PET-MAD, 10 runs (12 to 24 atoms): 274 to 1,537 s each on 16 vCPUs (AMD EPYC, Intel Xeon).", "a search of the faces with the learned potential PET-MAD, 5 runs (12 to 24 atoms): 116 to 269 s each on 16 vCPUs (AMD EPYC, Intel Xeon).", "a film's r²SCAN+rVV10 relaxation in VASP, with steps from PET-MAD (12 atoms): 187 s on 8 vCPUs (AMD EPYC).", "a film's r²SCAN+rVV10 relaxation in VASP, with steps from PET-MAD, 9 runs (24 atoms): 144 to 550 s each on 16 vCPUs (AMD EPYC, Intel Xeon).", "relaxations with the learned potential PET-MAD, 4 runs (24 atoms): 32 to 94 s each on 8 vCPUs (AMD EPYC, Intel Xeon).", "a film's single points in VASP, in r²SCAN+rVV10, r²SCAN, PBEsol and the LDA, with Bader's charges by critic2 (24 atoms): 194 s on 16 vCPUs (AMD EPYC).", "a film's one-shot HSE06 single point in VASP, after one in r²SCAN+rVV10, 2 runs (12 to 24 atoms): 84 to 117 s each on 16 vCPUs (AMD EPYC).", "a film's HSE06 single point in VASP, after one in r²SCAN+rVV10, 2 runs (12 to 24 atoms): 277 to 686 s each on 16 vCPUs (AMD EPYC).", "a crystal's single points in VASP, in r²SCAN+rVV10, r²SCAN, PBEsol and the LDA, with Bader's charges by critic2 (12 atoms): 151 s on 8 vCPUs (AMD EPYC).", "a crystal's one-shot HSE06 single point in VASP, after one in r²SCAN+rVV10, 3 runs (12 atoms): 97 to 197 s each on 8 vCPUs (AMD EPYC).", "a crystal's HSE06 single point in VASP, after one in r²SCAN+rVV10 (12 atoms): 714 s on 16 vCPUs (AMD EPYC).", "a crystal's single points in VASP, in r²SCAN+rVV10, r²SCAN, PBEsol and the LDA, with Bader's charges by critic2, 2 runs (12 atoms): 155 to 179 s each on 16 vCPUs (AMD EPYC).", "a crystal's HSE06 single point in VASP, after one in r²SCAN+rVV10, 2 runs (12 atoms): 952 to 1,148 s each on 32 vCPUs (AMD EPYC).", "a film's single points in VASP, in r²SCAN+rVV10, r²SCAN, PBEsol and the LDA, with Bader's charges by critic2 (12 atoms): 195 s on 8 vCPUs (AMD EPYC).", "a crystal's r²SCAN+rVV10 relaxation in VASP, with steps from PET-MAD, 2 runs (12 atoms): 330 to 446 s each on 8 vCPUs (Intel Xeon).", "a molecule's r²SCAN+rVV10 relaxation in VASP, and its single points in the other functionals (3 atoms): 457 s on 16 vCPUs (AMD EPYC)."]}